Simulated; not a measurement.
{"formula": "PbHgPuBr6", "space_group": "P312", "property": "effective masses", "method": {"name": "r²SCAN+rVV10 without spin–orbit coupling or phonons, as the bare bands' conductivity masses, averaged over each edge's carriers at 300 K", "program": "The DFT code and BoltzTraP2 26.3.1"}, "notes": ["A carrier's mass is the harmonic mean over directions.", "The distance to the next band is the least at one k-point, among the states within 0.1 eV of the edge.", "The masses are averaged over magnetic domains.", "The moments are held in their order, which a real crystal may have lost at 300 K. Another order, even of nearly the same energy, can halve or double a heavy mass.", "In reality an actinide's 5f bands are much changed by spin–orbit coupling and by correlation, which are left out, so the figures for any edge that is made of them are only a rough guide.", "The remaining notes are on the crystal's structure and ground state.", "A partly filled 5f shell has several states in r²SCAN, and a calculation can end in one that is up to 0.1 eV per atom above the lowest, with another gap and another ranking of the magnetic orders.", "r²SCAN puts the filled 5f levels of plutonium too high and the empty ones too low, so the real gap may be much wider than r²SCAN's, as it was by 1.5 to 2 eV in our tests of three dioxides.", "The ground state's two gaps alone don't show whether spin–orbit coupling has inverted the bands.", "With spin–orbit coupling a gap in r²SCAN+rVV10 is usually too narrow, unless the bands are inverted, so it needn't be nearer the real one than the gap without.", "r²SCAN+rVV10 can choose the wrong magnetic order, or give one to a crystal that really has none."], "caution": "Some of these results are doubtful; see the notes after them.", "structure": {"cell": {"a": 7.489, "c": 6.529}, "sites": [["Pb", "1a", 0, 0, 0], ["Hg", "1d", "1/3", "2/3", 0.5], ["Pu", "1e", "2/3", "1/3", 0], ["Br", "6l", 0.348, 0.0246, 0.7471]], "relaxed_in": "r²SCAN+rVV10", "starting_structure": "a calculated one from the Alexandria database"}, "values": {"electron_mass_mₑ": 1.9, "electron_masses_by_direction_mₑ": {"in the ab plane": 1.8, "along c": 2.5}, "electron_density_of_states_mass_mₑ": 3.1, "effective_density_of_conduction_states_at_300_K_per_cm3": 1.4e+20, "distance_to_the_next_conduction_band_of_its_spin_eV": 0.51, "hole_mass_mₑ": 3.9, "hole_masses_by_direction_mₑ": {"in the ab plane": 3.8, "along c": 3.9}, "hole_density_of_states_mass_mₑ": 5.5, "effective_density_of_valence_states_at_300_K_per_cm3": 3.2e+20, "distance_to_the_next_valence_band_of_its_spin_eV": 0.11}, "ground_state": {"method": "r²SCAN+rVV10", "program": "dft", "energy_above_hull_meV_per_atom": 144, "magnetic_order": "antiferromagnetic", "kind_of_order_is_decided_in_this_method": false}, "notes_on_the_results": {"notes": ["Spin–orbit coupling, which is left out, takes much of r²SCAN+rVV10's gap, so the real masses may be far from these, and even several times lighter.", "The gap of these bands, 0.24 eV, is well under HSE06's, 0.75, so their edges may be other states than the real ones, or have other shapes.", "The magnetic cell is twice as large as the crystal's primitive cell. That folds the bands, so the next band can be the same one, brought from another wavevector.", "The remaining notes are on the crystal's structure and ground state.", "The crystal's relaxation moved far from the starting structure.", "The ground state's moments on plutonium are the spins alone, without the orbital moments that spin–orbit coupling brings. The real moments on plutonium, and their order, may be quite different, or they may vanish.", "The magnetic order is undecided, since the states that were compared may fill their orbitals differently.", "In its magnetic order, a distortion strains the crystal by up to 0.8% and shifts atoms by up to 0.05 Å, which is averaged out in the structure that is given."], "on_the_method": {"known_error": "We have no test on magnets or on bands as narrow as its holes', whose masses depend strongly on the functional, and whose real carriers often hop as small polarons."}}, "run_times": {"this_property": ["r²SCAN+rVV10 single point with band energies, 6 runs (18 atoms, 64 k-points, spin-polarised): from 88 s (bands at 2 k-points) to 5.3 min (bands at 320 k-points) on 16 vCPUs (AMD EPYC), summing to 21 min.", "BoltzTraP2, band interpolation and Boltzmann transport (18 atoms, 8 bands, 448 irreducible k-points): 4 s on 4 vCPUs (AMD EPYC).", "Together these used 5.6 vCPU-hours."]}}